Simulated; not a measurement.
{"subject": "GaAs with S on 6.25% of the As sites (1.4×10²¹ cm⁻³)", "series": ["Dopants on 6.25% of the As sites of GaAs (1.4×10²¹ cm⁻³)", "S on As in GaAs"], "host": {"name": "GaAs", "space_group": "F-43m", "conventional_vectors_ang": {"a": [5.668, 0.0, 0.0], "b": [0.0, 5.668, 0.0], "c": [0.0, 0.0, 5.668]}, "about": "Its lattice was relaxed beforehand in our DFT code, with r²SCAN.", "conduction_edge_at": "Γ", "valence_edge_at": "Γ"}, "cell": {"about": "One neutral dopant in a periodic cell with the undoped lattice, so the dopants form an ordered array, all of them substitutional, with no pairs, clusters or compensating defects. It doesn't show whether so much can be dissolved, or how much of it would be active in a real sample. In particular, one neutral dopant can't form a negative DX centre by taking another's electron.", "formula": "Ga16As15S", "nearest_dopants_apart_ang": 9.8, "vectors_ang": [[-5.668, 5.668, 5.668], [5.668, -5.668, 5.668], [5.668, 5.668, -5.668]]}, "structure": {"method": "r²SCAN in VASP 6.6.1 (our patched build), on a k-mesh of 3×3×3, through Γ, with our own optimiser. PBEsol first relaxed 6 starts with no symmetry in a cell of 64 atoms: the dopant on its site, with its neighbours moved out or in, with a bond broken in either of two ways, and shaken. r²SCAN then relaxed the lowest few there, each with the symmetry that it nearly had, and the best once more with no symmetry and a bond stretched. The lowest, and up to three others that might be lower at this concentration, were then relaxed in this cell. A form with less symmetry is taken only if it's lower by about 0.03 eV. In r²SCAN, a dopant whose valence differs from the replaced atom's began with a moment, and unless one is given lost it, or was lower without it. A hybrid's own relaxation, which wasn't run, might trap a carrier that this leaves free.", "site": "As site, beside 4 Ga", "point_group": "-43m", "keeps_the_site's_symmetry": true, "dopant's_move_ang": 0.0, "bonds_ang": ["Ga 2.474", "Ga 2.474", "Ga 2.474", "Ga 2.474"], "the_replaced_atom's_bonds_ang": ["Ga 2.454", "Ga 2.454", "Ga 2.454", "Ga 2.454"], "atoms_near_the_dopant_ang": ["S 0.000 0.000 0.000", "Ga -1.428 -1.428 -1.428", "Ga 1.428 1.428 -1.428", "Ga 1.428 -1.428 1.428", "Ga -1.428 1.428 1.428", "As -0.013 -2.827 2.827", "As -0.013 2.827 -2.827", "As -2.827 -0.013 2.827", "As 2.827 2.827 0.013", "As 2.827 0.013 2.827", "As -2.827 2.827 -0.013", "As 0.013 2.827 2.827", "As 0.013 -2.827 -2.827", "As 2.827 -0.013 -2.827", "As 2.827 -2.827 -0.013", "As -2.827 0.013 -2.827", "As -2.827 -2.827 0.013"]}, "lattice_strain": {"method": "r²SCAN in VASP 6.6.1 (our patched build): the doped cell's stress, less the undoped cell's and corrected for the plane waves' cutoff and the forces left on its atoms, over the host's stiffness. This is the strain that would free the cell, to first order, averaged over the dopant's orientations. It includes the free carriers' own effect. The bands below are at the undoped lattice, and the gap's further change is the undoped host's under this strain, in r²SCAN.", "known_error": "Against measured lattices, for 17 dopants in Si, Ge, diamond, GaAs, GaSb and two oxides, the median error in the strain over the dopants' density was 0.25 Å³, or 9%, with every sign right, which passed our check. In those oxides, Nb's in SrTiO₃ was 1% too large, and Sn's in In₂O₃ 37% too small. It has no layered host. ", "mean_linear_strain_percent": 0.189, "linear_strain_over_the_dopants'_density_ang3": 1.38, "gap's_further_change_eV": -0.045}, "bands": {"method": "Each method is a self-consistent run in VASP 6.6.1 (our patched build) on the structure above, with a Gaussian smearing of 0.08 eV and no spin–orbit coupling. Our own script unfolds its orbitals by projecting them on the host's Bloch states. A doped cell's band edge is where most of the weight of the host's edge state has gone, so the dopant's own states may lie in the gap beyond it. Where the dopant splits degenerate states, an edge or valley is the mean of those that fold onto one k-point of the cell. Changes are from the same cell with no dopant, and an edge's own shift is against the mean potential at the cores of the host's atoms beyond the dopant's neighbours. A share on an atom is that of the weight within all the atoms' spheres. Carriers count as free where over half of their orbital (or 35%, if that gives a whole number of them) lies on the host's few states nearest the edge, or nearly all on its nearest dozen, and the edge itself holds some. Two filled orbitals that share one such state evenly count as one. The plane waves reach 430 eV, with the PAW files As_GW, Ga_d_GW and S_GW. The undoped host's Fermi surface for that many carriers comes from fine k-meshes of its primitive cell, in the same method, at 0 K, and gives the rigid bands' values. The unfolded band's shift and slope at 4 pairs of k-points then give the values with the dopant, and those with the same carriers in a uniform background in its place. Those points lie away from the array's Bragg planes, on HSE06's surface for the nearest of 0.5, 1, 2 or 3 carriers in the cell. An ordered array also slows an orbital just by mixing in the host's states that it folds nearby, as a random alloy wouldn't. So the slope is divided by that which the same mixture of up to 14 of the nearest would have in the rigid bands. The Fermi level and the edges keep the array's repulsion between those states, except among nearly level ones, whose mean is taken. The optical mass is ne²/ε₀ωp², with ωp unscreened, so a measured plasma edge lies lower by about √ε∞. It has no enhancement by phonons. None of these functionals has the carriers' dynamical screening, which narrows a real doped crystal's gap, and only the hybrid has part of their exchange. The absorption edge is the lowest vertical transition that the carriers don't block, whether or not it's allowed, with no excitons or band tails. The band that holds no carriers is taken to shift as its edge does. The array folds host states near the conduction edge onto each other, and the dopant's self-consistent potential mixes them. The scattering potential is the root-mean-square matrix element between those that first become nearly level, about 0.41 eV from the edge and 1.11 Å⁻¹ apart, times the cell's volume. Where a second band is nearly level at the same wavevector, the mean includes the element with it too, which may be zero by symmetry. In the Born approximation the rate of scattering between them goes as its square. It isn't a mobility, and says nothing of scattering between other states. It's left out where the dopant mixes them strongly with further levels.", "known_error": "The masses missed our check against measured plasma energies: for 10 pairs of host and dopant, HSE06's median error was 32%, and the meta-GGAs' 19 to 34%. In HSE06, Mo in In₂O₃ got no mass, and counts as a miss. P in Ge was within 1%, Sn in In₂O₃ about 10% too light, C in GaAs 45% too heavy, and Nb in SrTiO₃ 65% too light. Two labs' masses for Al in ZnO themselves differ by a factor of 1.8. The rise of the absorption edge, or of the Fermi level over the valence edge, missed our check: for 10 donors in oxides and GaN, HSE06's was always above the measured one, by a median of 0.24 eV, or 82%, and the meta-GGAs' by 0.23 to 0.29 eV. It had the right order in 39 of the 41 pairs of one lab's samples that differ by over 0.05 eV. The gap's narrowing by carriers missed our check: for Si in β-Ga₂O₃ and Zn in GaAs, HSE06 gave only about 12% of that inferred from measurements, and the meta-GGAs about 5%. In our tests on F in ZnO and Al in Si, a cutoff of 620 eV with finer grids moved the meta-GGAs' change of gap, Fermi level and mass by at most 1%. For Al in 54 atoms of Si, a finer k-mesh moved HSE06's by 3%, 1% and under 1%. The array's shape matters. For 147 dopants in two shapes of cell, scaled to one concentration, r²SCAN's change of gap differed by a median of 0.012 eV (28% of it), and for one in ten by over 0.04 eV, or more than its own size. Between two shapes of cell, for 120 donors and acceptors in r²SCAN, the dopant's effect on the Fermi level differed by a median of 0.006 eV (2% of its depth), and for one in ten by over 0.04 eV (9%). Its effect on the mass differed by under 4% of the mass for nine in ten. ", "HSE06, a screened hybrid": {"k_mesh": "2×2×2, shifted off Γ", "spin": "It was run without spin.", "outcome": "Each dopant gives 1 free electron to the host's conduction band, or 1.4×10²¹ cm⁻³.", "undoped_gap_eV": 1.3, "gap_change_eV": -0.13, "conduction_edge": {"shift_eV": -0.269, "weight_kept_percent": 93, "on_the_dopant_percent": 4.4}, "valence_edge": {"shift_eV": -0.139, "weight_kept_percent": 95, "on_the_dopant_percent": 2.5}, "next_valleys": [{"band": "conduction", "at": "L", "from_the_edge_when_undoped_eV": 0.414, "change_eV": 0.148}], "free_electrons": {"with_the_dopant": {"fermi_level_above_the_conduction_edge_eV": 0.95, "fermi_level_above_the_valence_edge_eV": 2.12, "absorption_edge's_rise_eV": 0.868, "optical_mass_in_electron_masses": 0.244, "unscreened_plasma_energy_eV": 2.78}, "undoped_in_a_uniform_background": {"gap_change_eV": -0.014, "fermi_level_above_the_conduction_edge_eV": 0.833, "absorption_edge's_rise_eV": 0.866, "optical_mass_in_electron_masses": 0.232, "unscreened_plasma_energy_eV": 2.86}, "undoped_with_rigid_bands": {"fermi_level_above_the_conduction_edge_eV": 0.851, "absorption_edge's_rise_eV": 0.899, "optical_mass_in_electron_masses": 0.234, "unscreened_plasma_energy_eV": 2.85, "states_at_the_fermi_level_per_eV_cm3": 7.5e+21}}, "band_at_the_fermi_surface": {"slope_over_the_undoped_band's": 0.96, "at_each_pair_of_k_points": [1.0, 0.95, 0.95, 0.95], "with_only_the_seven_nearest_put_down_to_the_array": 0.92, "with_the_array's_own_slowing": 0.83, "weight_kept_percent": 83, "on_the_dopant_percent": 6.4, "mostly_in_its_shell": "s", "on_the_replaced_atom_when_undoped_percent": 2.4}, "scattering_potential_for_electrons_eV_ang3": 55.0, "notes": ["The dopant's effect on the Fermi level's depth is uncertain, as another method's note shows."]}, "r²SCAN, a meta-GGA": {"k_mesh": "6×6×6, shifted off Γ", "spin": "It was run without spin.", "outcome": "Each dopant gives 1 free electron to the host's conduction band, or 1.4×10²¹ cm⁻³.", "gap_change_eV": -0.095, "conduction_edge": {"shift_eV": -0.247, "weight_kept_percent": 94, "on_the_dopant_percent": 4.0}, "valence_edge": {"shift_eV": -0.152, "weight_kept_percent": 95, "on_the_dopant_percent": 2.6}, "next_valleys": [{"band": "conduction", "at": "L", "from_the_edge_when_undoped_eV": 0.411, "change_eV": 0.118}], "free_electrons": {"with_the_dopant": {"fermi_level_above_the_conduction_edge_eV": 0.958, "fermi_level_above_the_valence_edge_eV": 1.788, "absorption_edge's_rise_eV": 0.912, "optical_mass_in_electron_masses": 0.245, "unscreened_plasma_energy_eV": 2.78}, "undoped_in_a_uniform_background": {"gap_change_eV": -0.008, "fermi_level_above_the_conduction_edge_eV": 0.868, "absorption_edge's_rise_eV": 0.909, "optical_mass_in_electron_masses": 0.232, "unscreened_plasma_energy_eV": 2.86}, "undoped_with_rigid_bands": {"fermi_level_above_the_conduction_edge_eV": 0.879, "absorption_edge's_rise_eV": 0.928, "optical_mass_in_electron_masses": 0.233, "unscreened_plasma_energy_eV": 2.85, "states_at_the_fermi_level_per_eV_cm3": 7.6e+21}, "rigid_bands'_change_with_spin_orbit_coupling": {"fermi_level's_depth_eV": -0.001, "optical_mass_percent": 0}}, "band_at_the_fermi_surface": {"slope_over_the_undoped_band's": 0.95, "at_each_pair_of_k_points": [0.98, 0.94, 0.94, 0.95], "with_only_the_seven_nearest_put_down_to_the_array": 0.92, "with_the_array's_own_slowing": 0.84, "weight_kept_percent": 84, "on_the_dopant_percent": 6.2, "mostly_in_its_shell": "s", "on_the_replaced_atom_when_undoped_percent": 2.4}, "scattering_potential_for_electrons_eV_ang3": 50.0, "notes": ["The dopant's effect on the Fermi level's depth is uncertain. Against the uniform background it's +0.09 eV by the sampled k-points, but +0.04 eV by the two cells' own k-meshes, of a depth of 0.96 eV."]}, "TASK, a meta-GGA made for band gaps": {"k_mesh": "6×6×6, shifted off Γ", "spin": "It was run without spin.", "outcome": "Each dopant gives 1 free electron to the host's conduction band, or 1.4×10²¹ cm⁻³.", "gap_change_eV": -0.096, "conduction_edge": {"shift_eV": -0.248, "weight_kept_percent": 94, "on_the_dopant_percent": 4.1}, "valence_edge": {"shift_eV": -0.152, "weight_kept_percent": 95, "on_the_dopant_percent": 2.5}, "next_valleys": [{"band": "conduction", "at": "L", "from_the_edge_when_undoped_eV": 0.34, "change_eV": 0.112}], "free_electrons": {"with_the_dopant": {"fermi_level_above_the_conduction_edge_eV": 0.879, "fermi_level_above_the_valence_edge_eV": 2.321, "absorption_edge's_rise_eV": 0.845, "optical_mass_in_electron_masses": 0.251, "unscreened_plasma_energy_eV": 2.75}, "undoped_in_a_uniform_background": {"gap_change_eV": -0.02, "fermi_level_above_the_conduction_edge_eV": 0.802, "absorption_edge's_rise_eV": 0.843, "optical_mass_in_electron_masses": 0.236, "unscreened_plasma_energy_eV": 2.84}, "undoped_with_rigid_bands": {"fermi_level_above_the_conduction_edge_eV": 0.816, "absorption_edge's_rise_eV": 0.877, "optical_mass_in_electron_masses": 0.237, "unscreened_plasma_energy_eV": 2.82, "states_at_the_fermi_level_per_eV_cm3": 6.2e+21}}, "band_at_the_fermi_surface": {"slope_over_the_undoped_band's": 0.94, "at_each_pair_of_k_points": [0.98, 0.94, 0.94, 0.94], "with_only_the_seven_nearest_put_down_to_the_array": 0.91, "with_the_array's_own_slowing": 0.83, "weight_kept_percent": 80, "on_the_dopant_percent": 6.9, "mostly_in_its_shell": "s", "on_the_replaced_atom_when_undoped_percent": 2.4}, "scattering_potential_for_electrons_eV_ang3": 48.0, "notes": ["The dopant's effect on the Fermi level's depth is uncertain. Against the uniform background it's +0.08 eV by the sampled k-points, but +0.02 eV by the two cells' own k-meshes, of a depth of 0.88 eV."]}, "LAK, a meta-GGA made for gaps and bonding": {"k_mesh": "6×6×6, shifted off Γ", "spin": "It was run without spin.", "outcome": "Each dopant gives 1 free electron to the host's conduction band, or 1.4×10²¹ cm⁻³.", "gap_change_eV": -0.125, "conduction_edge": {"shift_eV": -0.274, "weight_kept_percent": 91, "on_the_dopant_percent": 4.5}, "valence_edge": {"shift_eV": -0.149, "weight_kept_percent": 95, "on_the_dopant_percent": 2.4}, "next_valleys": [{"band": "conduction", "at": "L", "from_the_edge_when_undoped_eV": 0.276, "change_eV": 0.141}], "free_electrons": {"with_the_dopant": {"fermi_level_above_the_conduction_edge_eV": 0.801, "fermi_level_above_the_valence_edge_eV": 2.081, "absorption_edge's_rise_eV": 0.719, "optical_mass_in_electron_masses": 0.261, "unscreened_plasma_energy_eV": 2.69}, "undoped_in_a_uniform_background": {"gap_change_eV": -0.011, "fermi_level_above_the_conduction_edge_eV": 0.697, "absorption_edge's_rise_eV": 0.729, "optical_mass_in_electron_masses": 0.247, "unscreened_plasma_energy_eV": 2.77}, "undoped_with_rigid_bands": {"fermi_level_above_the_conduction_edge_eV": 0.701, "absorption_edge's_rise_eV": 0.744, "optical_mass_in_electron_masses": 0.247, "unscreened_plasma_energy_eV": 2.77, "states_at_the_fermi_level_per_eV_cm3": 8.1e+21}}, "band_at_the_fermi_surface": {"slope_over_the_undoped_band's": 0.95, "at_each_pair_of_k_points": [0.98, 0.94, 0.94, 0.94], "with_only_the_seven_nearest_put_down_to_the_array": 0.91, "with_the_array's_own_slowing": 0.82, "weight_kept_percent": 82, "on_the_dopant_percent": 6.4, "mostly_in_its_shell": "s", "on_the_replaced_atom_when_undoped_percent": 2.4}, "scattering_potential_for_electrons_eV_ang3": 52.0, "notes": ["The dopant's effect on the Fermi level's depth is uncertain. Against the uniform background it's +0.10 eV by the sampled k-points, but +0.06 eV by the two cells' own k-meshes, of a depth of 0.80 eV."]}, "agreement": "The methods agree on the number of free carriers. At the undoped lattice the gap narrows in HSE06, r²SCAN, TASK and LAK. Against the rigid bands', the optical mass changes by no more than 8% in HSE06, r²SCAN, TASK and LAK."}, "run_times": ["PBEsol relaxation of a doped cell in VASP, 6 runs (64 atoms): 220 to 446 s each on 8 vCPUs (AMD EPYC, Intel Xeon).", "r²SCAN relaxation of a doped cell in VASP, 3 runs (64 atoms): 1,151 to 4,620 s each on 32 vCPUs (AMD EPYC).", "r²SCAN relaxation of a doped cell in VASP (32 atoms): 629 s on 8 vCPUs (AMD EPYC).", "r²SCAN bands of the doped cell in VASP (32 atoms): 704 s on 16 vCPUs (Intel Xeon).", "r²SCAN stress of the doped cell in VASP (32 atoms): 611 s on 16 vCPUs (AMD EPYC).", "r²SCAN stress of the undoped cell in VASP (32 atoms): 564 s on 16 vCPUs (Intel Xeon).", "r²SCAN bands of the undoped cell in VASP (32 atoms): 612 s on 16 vCPUs (AMD EPYC).", "r²SCAN bands of the undoped cell with carriers in a uniform background in VASP (32 atoms): 611 s on 16 vCPUs (AMD EPYC).", "TASK bands of the doped cell in VASP (32 atoms): 882 s on 16 vCPUs (AMD EPYC).", "TASK bands of the undoped cell in VASP (32 atoms): 593 s on 16 vCPUs (AMD EPYC).", "TASK bands of the undoped cell with carriers in a uniform background in VASP (32 atoms): 510 s on 16 vCPUs (AMD EPYC).", "LAK bands of the doped cell in VASP (32 atoms): 690 s on 16 vCPUs (AMD EPYC).", "LAK bands of the undoped cell in VASP (32 atoms): 510 s on 16 vCPUs (Intel Xeon).", "LAK bands of the undoped cell with carriers in a uniform background in VASP (32 atoms): 699 s on 16 vCPUs (AMD EPYC).", "HSE06 bands of the doped cell in VASP (32 atoms): 1,263 s on 32 vCPUs (AMD EPYC).", "HSE06 bands of the undoped cell in VASP (32 atoms): 886 s on 32 vCPUs (AMD EPYC).", "HSE06 bands of the undoped cell with carriers in a uniform background in VASP (32 atoms): 1,228 s on 32 vCPUs (AMD EPYC)."]}